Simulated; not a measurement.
{"formula": "K2CaNpO4", "space_group": "P2/m", "property": "a calculation that gave no result", "of": {"calculation": "relaxation and ground state"}, "method": {"name": "r²SCAN", "program": "dft"}, "structure": {"left_out_as_possibly_compressed": true, "relaxed_in": null, "starting_structure": "a calculated one from the Alexandria database"}, "notes_on_the_results": {"notes": ["The electrons settled in another state when the bands were calculated."]}, "run_times": {"relaxation_and_ground_state": ["The learned potential PET-OMat, first guess at the structure, which DFT may not use (8 atoms): 11 s on 4 vCPUs (AMD EPYC).", "r²SCAN single point, 15 runs: from 5 s (8 atoms, 50 k-points, light settings) to 3.7 min (16 atoms, 24 k-points, spin-polarised, light settings) on 4 vCPUs (Intel Xeon), summing to 13 min.", "r²SCAN single point, 4 runs (spin-polarised): from 20 s (8 atoms, 300 k-points) to 2.8 min (16 atoms, 144 k-points) on 16 vCPUs (Intel Xeon), summing to 6.8 min.", "r²SCAN relaxation, 4 runs (spin-polarised): from 41 s to 2.0 min (both of those: 16 atoms, 36 k-points, 5 steps) on 16 vCPUs, summing to 5.2 min.", "r²SCAN single point with band energies, 5 runs (8 atoms, 72 k-points, bands at 138 k-points, spin-polarised): 8 to 30 s each on 16 vCPUs, summing to 97 s.", "Together these used 4.5 vCPU-hours."]}}